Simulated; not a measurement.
{"series": "A metal's adatom takes a ligand from the terrace and desorbs (the metal and its face: Mo on Mo(110); the element that it takes: F; the atoms of that element that it already has: 3; its other ligands, which are O atoms: 0)", "what_changes": "the atoms of that element on the cell's terrace", "about": "These values are gathered from the members' own records, and the series may have further members that aren't given here. A pair of members is compared in the methods that have both. The methods disagree on it if two put it in opposite orders, each by more than any stated margin, and it's otherwise too close to tell if one is within that margin. Signs are counted likewise. A percentage is null where the mean size is within the margin. Agreement between methods doesn't show that they're right.", "quantities": [{"quantity": "the barrier to the ligand's uptake, from the lowest earlier minimum, in eV", "methods_and_checks": ["Plane-wave PAW DFT on slabs in the DFT code, with no zero-point terms. A learned potential proposed the structures, r²SCAN+rVV10 converged them, and any other method is a single point on those. This sort of step hasn't been checked against measurements. In a related check of 14 measured bonds of H, O, Cl and I atoms to metals, r²SCAN+rVV10 overbound by a mean 12% (28% in the four with a halogen), where RPBE erred by 5%. RPBE has no dispersion term, so can put a state that dispersion binds, as it does a large adsorbed molecule, far too high. The methods' agreement is therefore also counted without it. Each member's path starts from just one arrangement. So a difference of several tenths of an eV, or as much as a barrier itself, may only reflect the side from which the ligand comes, or a missed path."], "members": [{"member": "1", "note": "Its own record lists a doubt. It counts from a form of the surface 0.45 eV below the prepared one.", "rev-vdW-DF2": 0.7, "RPBE": 0.74}, {"member": "4", "note": "Its own record lists a doubt. It counts from a form of the surface 0.42 eV below the prepared one.", "r²SCAN+rVV10": 0.57, "rev-vdW-DF2": 0.6}, {"member": "9", "note": "Its own record lists a doubt. Its saddle is very loose, or another motion's. It counts from a form of the surface 0.10 eV below the prepared one. At the barrier's saddle another adsorbed F moves most. Its path ends 0.26 eV above the lowest adsorbed product found. The new bond forms over another saddle than the barrier's, which r²SCAN+rVV10 puts at +0.47 eV from the surface before the step.", "r²SCAN+rVV10": 0.48, "rev-vdW-DF2": 0.52, "RPBE": 0.68}]}, {"quantity": "the reaction energy of the ligand's uptake, to the lowest adsorbed product found, in eV", "methods_and_checks": ["Plane-wave PAW DFT on slabs in the DFT code, with no zero-point terms. A learned potential proposed the structures, r²SCAN+rVV10 converged them, and any other method is a single point on those. This sort of step hasn't been checked against measurements. In a related check of 14 measured bonds of H, O, Cl and I atoms to metals, r²SCAN+rVV10 overbound by a mean 12% (28% in the four with a halogen), where RPBE erred by 5%. RPBE has no dispersion term, so can put a state that dispersion binds, as it does a large adsorbed molecule, far too high. The methods' agreement is therefore also counted without it."], "members": [{"member": "1", "note": "Its own record lists a doubt. It counts from a form of the surface 0.45 eV below the prepared one.", "r²SCAN+rVV10": 0.13, "rev-vdW-DF2": 0.17, "RPBE": 0.3}, {"member": "4", "note": "Its own record lists a doubt. It counts from a form of the surface 0.42 eV below the prepared one.", "r²SCAN+rVV10": 0.07, "rev-vdW-DF2": 0.1, "RPBE": 0.22}, {"member": "9", "note": "Its own record lists a doubt. It counts from a form of the surface 0.10 eV below the prepared one.", "r²SCAN+rVV10": -0.33, "rev-vdW-DF2": -0.23, "RPBE": -0.12}], "agreement": {"margin": 0.03, "all methods but RPBE": {"on_each_member's_sign": {"agree": 3, "disagree": 0}, "on_each_pair's_order": {"agree": 3, "disagree": 0}}, "all methods": {"on_each_member's_sign": {"agree": 3, "disagree": 0}, "on_each_pair's_order": {"agree": 3, "disagree": 0}}, "rev-vdW-DF2 against r²SCAN+rVV10": {"on_each_member's_sign": {"agree": 3, "disagree": 0}, "on_each_pair's_order": {"agree": 3, "disagree": 0}, "mean_difference": 0.0567, "mean_absolute_difference_as_percent_of_the_mean_size": 32.1, "mean_absolute_difference_in_changes_between_members_as_percent_of_their_mean_size": 15.2}, "RPBE against r²SCAN+rVV10": {"on_each_member's_sign": {"agree": 3, "disagree": 0}, "on_each_pair's_order": {"agree": 3, "disagree": 0}, "mean_difference": 0.177, "mean_absolute_difference_as_percent_of_the_mean_size": 100.0, "mean_absolute_difference_in_changes_between_members_as_percent_of_their_mean_size": 13.0}}}, {"quantity": "the desorption energy of the lowest adsorbed product found, in eV", "methods_and_checks": ["Plane-wave PAW DFT on slabs in the DFT code, with no zero-point terms. A learned potential proposed the structures, r²SCAN+rVV10 converged them, and any other method is a single point on those. This sort of step hasn't been checked against measurements. In a related check of 14 measured bonds of H, O, Cl and I atoms to metals, r²SCAN+rVV10 overbound by a mean 12% (28% in the four with a halogen), where RPBE erred by 5%. RPBE has no dispersion term, so can put a state that dispersion binds, as it does a large adsorbed molecule, far too high. The methods' agreement is therefore also counted without it."], "members": [{"member": "1", "note": "Its own record lists a doubt.", "r²SCAN+rVV10": 4.53, "rev-vdW-DF2": 4.32, "RPBE": 2.74}, {"member": "4", "note": "Its own record lists a doubt.", "r²SCAN+rVV10": 4.72, "rev-vdW-DF2": 4.5, "RPBE": 2.9}, {"member": "9", "note": "Its own record lists a doubt.", "r²SCAN+rVV10": 4.28, "rev-vdW-DF2": 3.96, "RPBE": 2.18}], "agreement": {"margin": 0.03, "all methods but RPBE": {"on_each_member's_sign": {"agree": 3, "disagree": 0}, "on_each_pair's_order": {"agree": 3, "disagree": 0}}, "all methods": {"on_each_member's_sign": {"agree": 3, "disagree": 0}, "on_each_pair's_order": {"agree": 3, "disagree": 0}}, "rev-vdW-DF2 against r²SCAN+rVV10": {"on_each_member's_sign": {"agree": 3, "disagree": 0}, "on_each_pair's_order": {"agree": 3, "disagree": 0}, "mean_difference": -0.25, "mean_absolute_difference_as_percent_of_the_mean_size": 5.5, "mean_absolute_difference_in_changes_between_members_as_percent_of_their_mean_size": 25.0}, "RPBE against r²SCAN+rVV10": {"on_each_member's_sign": {"agree": 3, "disagree": 0}, "on_each_pair's_order": {"agree": 3, "disagree": 0}, "mean_difference": -1.9, "mean_absolute_difference_as_percent_of_the_mean_size": 42.2, "mean_absolute_difference_in_changes_between_members_as_percent_of_their_mean_size": 70.5}}}, {"quantity": "the reaction energy, to the product in the gas, in eV", "methods_and_checks": ["Plane-wave PAW DFT on slabs in the DFT code, with no zero-point terms. A learned potential proposed the structures, r²SCAN+rVV10 converged them, and any other method is a single point on those. This sort of step hasn't been checked against measurements. In a related check of 14 measured bonds of H, O, Cl and I atoms to metals, r²SCAN+rVV10 overbound by a mean 12% (28% in the four with a halogen), where RPBE erred by 5%. RPBE has no dispersion term, so can put a state that dispersion binds, as it does a large adsorbed molecule, far too high. The methods' agreement is therefore also counted without it."], "members": [{"member": "1", "note": "Its own record lists a doubt. It counts from a form of the surface 0.45 eV below the prepared one.", "r²SCAN+rVV10": 4.66, "rev-vdW-DF2": 4.5, "RPBE": 3.04}, {"member": "4", "note": "Its own record lists a doubt. It counts from a form of the surface 0.42 eV below the prepared one.", "r²SCAN+rVV10": 4.8, "rev-vdW-DF2": 4.6, "RPBE": 3.12}, {"member": "9", "note": "Its own record lists a doubt. It counts from a form of the surface 0.10 eV below the prepared one.", "r²SCAN+rVV10": 3.95, "rev-vdW-DF2": 3.73, "RPBE": 2.07}], "agreement": {"margin": 0.03, "all methods but RPBE": {"on_each_member's_sign": {"agree": 3, "disagree": 0}, "on_each_pair's_order": {"agree": 3, "disagree": 0}}, "all methods": {"on_each_member's_sign": {"agree": 3, "disagree": 0}, "on_each_pair's_order": {"agree": 3, "disagree": 0}}, "rev-vdW-DF2 against r²SCAN+rVV10": {"on_each_member's_sign": {"agree": 3, "disagree": 0}, "on_each_pair's_order": {"agree": 3, "disagree": 0}, "mean_difference": -0.193, "mean_absolute_difference_as_percent_of_the_mean_size": 4.3, "mean_absolute_difference_in_changes_between_members_as_percent_of_their_mean_size": 7.1}, "RPBE against r²SCAN+rVV10": {"on_each_member's_sign": {"agree": 3, "disagree": 0}, "on_each_pair's_order": {"agree": 3, "disagree": 0}, "mean_difference": -1.73, "mean_absolute_difference_as_percent_of_the_mean_size": 38.6, "mean_absolute_difference_in_changes_between_members_as_percent_of_their_mean_size": 30.6}}}]}